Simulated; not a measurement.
{"material": "amorphous SiO₂/largely crystalline HfO₂ with an oxide layer of 75% V and 25% Dy", "family": "dipole layers between amorphous silica and largely crystalline hafnia", "design": {"dopant": "V", "codopant": "Dy", "share": 25}, "added_cations_1e14_per_cm2": {"Dy": 1.81, "V": 5.44}, "method": "Learned potentials made this structure. NEP89 quenched the two films, and PET-MAD relaxed them, and then, with every mass set to 25 u, melted the middle of the stack at 5000 K, held it at 3200 K for 4.5 ps, cooled it to 1400 K in 9 ps and then to 100 K, and relaxed it. r²SCAN in our DFT code at 500 eV (PAW, Γ point, dipole correction) then relaxed it for up to 12 steps, towards 0.12 eV/Å. Atoms tagged 0 stayed where the potentials put them, and those tagged 2 moved as one body. The undoped stacks' and crystalline oxides' values were calculated beforehand in our DFT code, with the same PAW files. A threshold shift is the vacuum step of a blank, which is the same stack with a layer of HfO₂, less this stack's. The learned potential is poor for open 4f shells, so it melted Y in place of Dy, and only the DFT relaxation tells the two apart. There Dy is trivalent, with its 4f electrons held in the core, so their levels are left out of the gap.", "check_against_measurements": "This method missed its check: for six elements, differences between mean shifts were 0.32 V off, where 0.25 was allowed and predicting no change gives 0.44. That supports a large change's direction, and not its size. The other quantities are unchecked. Measured with Dy alone, in other stacks: about −0.25 V from a 1 nm cap, of which an unknown share reached the interface (Van Elshocht et al., Journal of Vacuum Science and Technology B 27, 209, 2009). No measured shift was compared for V.", "limits": "There is no silicon channel, gate metal or fixed charge, and the layer was put at the interface by hand. The potentials have no explicit long-range electrostatics. PET-MAD's energies favour large dipoles more than r²SCAN's do, so it probably exaggerates differences between layers. The slab's free faces can set its gap. The melt's height is fixed by an assumed volume for each oxide, which the added thickness mostly repeats.", "note": "This is one small glass. Its step scatters from glass to glass by 0.6 to 1.2 V, depending on the layer, so only the mean of many is a prediction. A state's shares are as our DFT code divides it among the atoms, and another division would give other shares.", "caution": "Some of these results are doubtful; see the notes after them.", "zero_of_the_shifts": "The blank only adds HfO₂ to HfO₂, which should shift nothing, yet its vacuum step lies 0.26 ± 0.05 V from that of the stack with no layer, for an unknown cause. So the zero of these shifts is unsure by about that much, and those from the blank were mostly more negative than the measured ones. This layer's mean shift is negative from the blank and positive from the stack with no layer, so the calculation doesn't show which way it moves a threshold.", "threshold_shift_of_all_cells_V": {"mean": -0.246, "standard_error": 0.07, "cells": 124, "mean_from_the_stack_with_no_layer": 0.017}, "r2SCAN": {"vacuum_step_hafnia_less_silica_eV": -1.607, "slab_gap_eV": 2.593, "highest_filled_state_shares": {"Si": 0.01, "O": 0.95, "Hf": 0.03, "Dy": 0.01, "V": 0.01}, "lowest_empty_state_shares": {"Si": 0.01, "O": 0.25, "Hf": 0.01, "Dy": 0.0, "V": 0.72}, "threshold_shift_V": -0.476, "largest_force_left_eV_per_angstrom": 0.054, "dopants": {"Dy": {"effective_coordination_number": 5.67, "oxygen_bond_angstrom": 2.291, "share_of_its_oxygens_on_Si": 0.25, "share_of_its_oxygens_on_Hf": 0.33}, "V": {"effective_coordination_number": 3.64, "oxygen_bond_angstrom": 1.713, "share_of_its_oxygens_on_Si": 0.23, "share_of_its_oxygens_on_Hf": 0.45}}, "Si_O_Si_bridges": 43, "oxygens_on_one_Si": 10, "O_O_bonds": 0}, "structure_from_the_learned_potentials": {"cell_angstrom": [10.5, 10.5, 30.0], "elements": "Si Si Si O O Si O Si O O O O O Si O Si O Si O O O Si O O Si O O O O O Si Si Si O Si Si O Si O O O O Si O Si O O O O O Si Si O O O Si Si O O O Si O O Si O O O O O O O O Hf O O O Hf O O O O O O O O O O O Hf Hf O O O O Hf O Hf Hf Hf Hf Hf O O O O Hf O Hf O Hf Hf O O O O Hf O O Hf O Hf Hf Hf O O Hf Hf O Hf Hf O O O O Hf O O O O O O O O O Dy O V O V Dy O O O O O O O O O O O V O V O V V O O O", "tags": "10000010011110101010001000001111110011000001101000111111111011110110100012221221221222211111122111212121121212221121112221122111221221211122122111111111111111111111111111", "positions_angstrom": [[3.027, 6.378, 13.751], [4.351, 6.326, 8.998], [2.448, 8.462, 8.149], [2.838, 4.144, 6.309], [7.627, 9.33, 5.452], [5.653, 1.527, 7.899], [5.147, 0.723, 9.228], [7.677, 0.293, 6.146], [6.146, 0.677, 6.579], [0.335, 3.792, 13.154], [7.073, 0.693, 16.434], [3.13, 5.867, 10.098], [3.074, 7.77, 12.91], [7.079, 5.138, 6.252], [8.014, 7.631, 12.374], [1.261, 4.443, 6.559], [1.615, 3.849, 10.752], [0.442, 7.311, 6.5], [4.151, 9.604, 11.265], [1.574, 8.473, 6.766], [0.241, 3.421, 5.758], [9.214, 2.897, 6.074], [8.636, 3.599, 14.698], [8.537, 1.519, 5.415], [8.112, 7.9, 6.082], [5.745, 7.101, 8.84], [7.882, 7.853, 7.702], [10.353, 6.924, 7.951], [8.769, 5.038, 12.378], [10.297, 8.286, 13.224], [0.152, 7.449, 9.503], [9.273, 1.154, 11.472], [7.755, 6.139, 11.789], [0.533, 6.065, 10.223], [7.291, 6.694, 8.692], [4.309, 4.074, 6.988], [3.756, 10.023, 14.166], [9.295, 8.634, 12.029], [3.362, 9.729, 8.497], [4.557, 2.524, 7.3], [8.149, 4.062, 5.69], [8.451, 0.153, 7.564], [8.473, 1.536, 8.432], [9.648, 8.271, 10.459], [3.859, 10.489, 9.864], [7.405, 5.312, 7.843], [1.424, 8.438, 9.398], [3.285, 7.091, 8.064], [7.002, 2.208, 8.502], [9.685, 7.836, 5.647], [3.296, 9.369, 12.699], [9.206, 3.668, 13.21], [7.803, 6.283, 10.167], [2.642, 5.07, 12.897], [8.676, 2.368, 12.354], [0.135, 10.257, 17.094], [1.89, 1.147, 11.683], [8.862, 1.214, 9.929], [0.352, 1.388, 11.415], [4.376, 4.826, 8.422], [1.746, 3.815, 12.38], [6.311, 5.66, 12.414], [2.467, 2.366, 12.598], [1.671, 5.04, 9.672], [0.984, 4.418, 8.179], [2.737, 1.061, 10.304], [1.943, 10.208, 12.431], [9.368, 2.627, 7.672], [8.853, 10.201, 12.048], [7.318, 6.586, 5.517], [1.026, 5.926, 5.921], [5.529, 4.662, 6.062], [1.335, 9.853, 20.401], [3.872, 6.436, 22.762], [6.359, 1.19, 24.521], [3.872, 9.936, 22.764], [6.502, 2.894, 20.367], [6.401, 6.436, 22.565], [1.154, 6.432, 22.586], [7.201, 6.181, 15.224], [6.358, 4.688, 24.519], [3.559, 1.182, 24.582], [5.214, 1.228, 20.927], [8.799, 8.184, 24.585], [1.113, 4.683, 24.542], [6.359, 8.193, 24.515], [9.128, 2.929, 22.77], [2.057, 6.395, 15.047], [6.677, 10.016, 20.493], [4.047, 8.47, 18.912], [5.194, 8.214, 20.854], [0.161, 4.678, 21.041], [5.374, 4.735, 20.826], [6.401, 9.943, 22.561], [2.41, 6.433, 24.165], [3.237, 8.066, 17.017], [1.392, 6.246, 20.373], [6.725, 6.615, 17.259], [10.246, 1.181, 23.065], [9.063, 1.3, 19.146], [7.652, 9.934, 24.149], [10.497, 8.246, 20.865], [1.155, 9.934, 22.584], [3.974, 0.691, 16.842], [3.368, 4.097, 16.766], [2.41, 2.932, 24.165], [5.889, 3.868, 14.591], [10.243, 4.681, 23.067], [8.076, 9.964, 18.868], [7.651, 6.434, 24.152], [2.41, 9.933, 24.166], [9.128, 9.932, 22.768], [7.741, 8.251, 20.759], [2.495, 1.239, 20.752], [6.403, 2.932, 22.562], [1.288, 2.951, 20.437], [2.528, 7.971, 20.276], [7.748, 1.234, 20.793], [7.651, 2.93, 24.151], [3.559, 8.183, 24.581], [4.99, 4.686, 23.046], [4.142, 4.703, 18.552], [6.357, 6.539, 20.539], [1.156, 2.928, 22.583], [3.874, 2.935, 22.766], [9.077, 8.109, 19.234], [3.859, 1.158, 19.274], [2.688, 10.02, 18.901], [4.989, 8.187, 23.043], [4.991, 1.186, 23.045], [2.31, 6.002, 18.268], [1.115, 8.185, 24.542], [8.797, 4.68, 24.583], [8.436, 7.784, 17.177], [10.244, 8.184, 23.067], [7.661, 6.515, 19.051], [0.132, 9.532, 18.621], [7.531, 2.452, 18.587], [1.115, 1.185, 24.542], [8.801, 1.18, 24.584], [10.485, 1.064, 20.713], [9.129, 6.433, 22.773], [3.558, 4.685, 24.58], [2.248, 1.91, 15.355], [7.322, 3.142, 16.381], [5.219, 10.1, 19.072], [2.969, 0.361, 15.598], [2.213, 2.46, 18.506], [2.043, 6.896, 16.76], [9.376, 7.752, 15.09], [5.878, 4.749, 17.347], [10.103, 3.213, 19.193], [0.543, 7.549, 16.785], [10.203, 6.262, 19.161], [7.412, 8.984, 14.961], [4.893, 2.895, 19.021], [4.518, 6.22, 14.414], [9.465, 9.732, 16.122], [7.956, 4.459, 20.379], [10.264, 1.272, 17.477], [2.603, 4.557, 20.239], [9.181, 4.737, 19.156], [1.552, 10.082, 16.275], [2.02, 3.047, 16.798], [5.998, 8.5, 17.194], [7.406, 9.557, 16.497], [6.039, 5.43, 14.158], [0.76, 3.982, 16.611], [8.606, 4.69, 17.588], [5.018, 6.585, 18.848]]}, "structure_after_r2SCAN": {"cell_angstrom": [10.5, 10.5, 30.0], "elements": "Si Si Si O O Si O Si O O O O O Si O Si O Si O O O Si O O Si O O O O O Si Si Si O Si Si O Si O O O O Si O Si O O O O O Si Si O O O Si Si O O O Si O O Si O O O O O O O O Hf O O O Hf O O O O O O O O O O O Hf Hf O O O O Hf O Hf Hf Hf Hf Hf O O O O Hf O Hf O Hf Hf O O O O Hf O O Hf O Hf Hf Hf O O Hf Hf O Hf Hf O O O O Hf O O O O O O O O O Dy O V O V Dy O O O O O O O O O O O V O V O V V O O O", "tags": "10000010011110101010001000001111110011000001101000111111111011110110100012221221221222211111122111212121121212221121112221122111221221211122122111111111111111111111111111", "positions_angstrom": [[3.153, 6.322, 13.564], [4.351, 6.326, 8.998], [2.448, 8.462, 8.149], [2.838, 4.144, 6.309], [7.627, 9.33, 5.452], [5.653, 1.527, 7.899], [5.188, 0.709, 9.216], [7.677, 0.293, 6.146], [6.146, 0.677, 6.579], [0.479, 3.808, 13.086], [7.155, 0.688, 16.107], [3.124, 5.877, 10.089], [3.186, 7.723, 12.753], [7.079, 5.138, 6.252], [8.124, 7.628, 12.344], [1.261, 4.443, 6.559], [1.642, 3.814, 10.669], [0.442, 7.311, 6.5], [4.244, 9.569, 11.168], [1.574, 8.473, 6.766], [0.241, 3.421, 5.758], [9.214, 2.897, 6.074], [8.773, 3.617, 14.591], [8.537, 1.519, 5.415], [8.112, 7.9, 6.082], [5.745, 7.101, 8.84], [7.882, 7.853, 7.702], [10.353, 6.924, 7.951], [8.913, 5.094, 12.337], [10.434, 8.342, 13.026], [0.161, 7.45, 9.484], [9.32, 1.165, 11.44], [7.876, 6.15, 11.721], [0.536, 6.074, 10.228], [7.291, 6.694, 8.692], [4.309, 4.074, 6.988], [3.95, 9.988, 13.999], [9.346, 8.689, 11.921], [3.362, 9.729, 8.497], [4.557, 2.524, 7.3], [8.149, 4.062, 5.69], [8.451, 0.153, 7.564], [8.473, 1.536, 8.432], [9.624, 8.328, 10.35], [3.901, 10.478, 9.823], [7.405, 5.312, 7.843], [1.443, 8.424, 9.406], [3.285, 7.091, 8.064], [7.002, 2.208, 8.502], [9.685, 7.836, 5.647], [3.409, 9.319, 12.581], [9.352, 3.7, 13.121], [7.909, 6.308, 10.117], [2.844, 4.988, 12.729], [8.771, 2.434, 12.262], [0.201, 10.24, 16.718], [1.95, 1.096, 11.636], [8.911, 1.21, 9.906], [0.406, 1.321, 11.42], [4.376, 4.826, 8.422], [1.869, 3.774, 12.276], [6.403, 5.632, 12.224], [2.577, 2.329, 12.487], [1.67, 5.052, 9.65], [0.984, 4.418, 8.179], [2.76, 1.026, 10.245], [2.05, 10.169, 12.39], [9.368, 2.627, 7.672], [8.844, 10.23, 12.016], [7.318, 6.586, 5.517], [1.026, 5.926, 5.921], [5.529, 4.662, 6.062], [1.453, 9.843, 20.02], [3.991, 6.444, 22.375], [6.478, 1.198, 24.134], [3.991, 9.943, 22.377], [6.611, 2.894, 19.998], [6.52, 6.444, 22.178], [1.273, 6.44, 22.199], [7.322, 6.144, 14.93], [6.477, 4.695, 24.132], [3.678, 1.19, 24.195], [5.33, 1.235, 20.548], [8.918, 8.192, 24.198], [1.232, 4.69, 24.155], [6.478, 8.2, 24.128], [9.247, 2.937, 22.383], [2.098, 6.315, 14.783], [6.789, 10.024, 20.111], [4.167, 8.493, 18.509], [5.3, 8.234, 20.468], [0.255, 4.69, 20.647], [5.468, 4.738, 20.427], [6.52, 9.951, 22.174], [2.53, 6.441, 23.778], [3.3, 8.058, 16.642], [1.489, 6.262, 20.001], [6.79, 6.612, 16.936], [10.365, 1.189, 22.678], [9.185, 1.296, 18.798], [7.771, 9.942, 23.762], [10.608, 8.24, 20.486], [1.274, 9.942, 22.197], [4.057, 0.727, 16.576], [3.473, 4.113, 16.431], [2.529, 2.94, 23.778], [5.978, 3.799, 14.331], [10.362, 4.689, 22.68], [8.18, 9.967, 18.497], [7.77, 6.442, 23.765], [2.529, 9.941, 23.779], [9.247, 9.94, 22.381], [7.845, 8.258, 20.392], [2.603, 1.239, 20.387], [6.522, 2.94, 22.175], [1.402, 2.956, 20.069], [2.634, 7.98, 19.892], [7.866, 1.233, 20.437], [7.77, 2.938, 23.764], [3.678, 8.191, 24.194], [5.109, 4.694, 22.659], [4.241, 4.7, 18.228], [6.447, 6.551, 20.162], [1.275, 2.935, 22.196], [3.993, 2.942, 22.379], [9.174, 8.104, 18.872], [3.966, 1.166, 18.909], [2.795, 10.025, 18.532], [5.108, 8.195, 22.656], [5.11, 1.193, 22.658], [2.386, 6.012, 17.948], [1.234, 8.192, 24.155], [8.916, 4.688, 24.196], [8.488, 7.802, 16.839], [10.363, 8.191, 22.68], [7.756, 6.515, 18.699], [0.229, 9.524, 18.247], [7.645, 2.454, 18.263], [1.234, 1.193, 24.155], [8.92, 1.188, 24.197], [10.597, 1.054, 20.34], [9.248, 6.441, 22.386], [3.677, 4.693, 24.193], [2.339, 1.9, 15.047], [7.366, 3.085, 16.116], [5.329, 10.119, 18.7], [3.068, 0.365, 15.326], [2.308, 2.48, 18.157], [2.088, 6.895, 16.454], [9.41, 7.667, 14.781], [5.975, 4.744, 17.018], [10.212, 3.191, 18.843], [0.584, 7.547, 16.444], [10.29, 6.266, 18.792], [7.454, 8.962, 14.644], [5.007, 2.888, 18.64], [4.625, 6.197, 14.274], [9.531, 9.699, 15.76], [8.057, 4.468, 20.033], [10.339, 1.256, 17.099], [2.71, 4.56, 19.895], [9.294, 4.722, 18.819], [1.64, 10.068, 15.939], [2.124, 3.066, 16.461], [6.054, 8.492, 16.871], [7.484, 9.546, 16.166], [6.118, 5.373, 13.946], [0.867, 4.012, 16.3], [8.693, 4.68, 17.275], [5.102, 6.588, 18.481]]}, "notes_on_the_results": {"known_limit": "Where our DFT code holds a lanthanide's 4f shell in the core, it uses pslibrary's PAW files with an added f projector. That projector was set by agreement with VASP, so a repeat in VASP isn't wholly independent. "}, "run_times": ["melt and quench of 2 cells with the learned potential PET-MAD, 64 runs (170 atoms): 2,067 to 5,485 s each on 4 vCPUs (AMD EPYC, Intel Xeon).", "r²SCAN relaxation in our DFT code, 127 runs (170 atoms): 118 to 1,572 s each on 16 vCPUs (AMD EPYC, Intel Xeon).", "HSE06 single point in our DFT code, 4 runs (170 atoms): 917 to 1,765 s each on 16 vCPUs (AMD EPYC, Intel Xeon)."]}